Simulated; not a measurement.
{"formula": "Mg2ZnAl2", "space_group": "C2/c", "property": "plasma frequency and Fermi velocity", "method": {"name": "r²SCAN", "program": "The DFT code and BoltzTraP2 26.3.1", "known_error": "In our tests on 28 metals, its plasma frequencies missed the measured ones by 13% in the median and were mostly too high, most of all in the magnets Fe and FeSn, at 1.7 and 2.6 times the measured."}, "notes": ["BoltzTraP2 interpolated the bands from 6683 irreducible k-points. The sums over the Fermi surface are at 300 K, without spin–orbit coupling. The plasma frequency is Drude's, unscreened. All electrons are taken to have one mean free path λ, which isn't calculated. Correlations that make electrons heavier are left out."], "structure": {"cell": {"a": 11.073, "b": 7.106, "c": 4.925, "beta": 95.09}, "sites": [["Mg", "8f", 0.0999, 0.1669, 0.0245], ["Zn", "4e", 0, 0.5065, 0.25], ["Al", "8f", 0.2002, 0.4131, 0.5327]], "relaxed_in": "r²SCAN", "starting_structure": "a calculated one from the Alexandria database"}, "values": {"plasma_frequency_eV": 5.4, "rms_fermi_velocity_1e5_m_per_s": 8.42, "resistivity_times_mean_free_path_1e-16_ohm_m2": 15.3, "lowest_plasma_frequency_eV": 4.54, "highest_plasma_frequency_eV": 6.21, "resistivity_times_mean_free_path_along_best_axis_1e-16_ohm_m2": 12.1, "resistivity_times_mean_free_path_along_worst_axis_1e-16_ohm_m2": 19.6}, "ground_state": {"method": "r²SCAN", "program": "dft", "energy_above_hull_meV_per_atom": 90, "magnetic_order": "none"}, "notes_on_the_results": {"notes": ["The plasma frequency is 6.21 eV at 12° from the normal to the ab plane, 5.33 at 12° from a and 4.54 along b, with a root mean square of 5.40. On their own k-mesh, these sums have 0.30 states per eV and atom at the Fermi level.", "The resistivity times λ is 12.1 × 10⁻¹⁶ Ω m² at 10° from the normal to the ab plane, 16.1 at 10° from a and 19.6 along b, with a harmonic mean of 15.3."]}, "run_times": {"this_property": ["r²SCAN single point with band energies, 11 runs (10 atoms, 252 k-points): from 7 s (bands at 320 k-points) to 36 s (bands at 2,228 k-points) on 16 vCPUs (AMD EPYC), summing to 3.0 min.", "BoltzTraP2, band interpolation and Boltzmann transport, 4 runs (10 atoms, 5 bands): from 9 s (113 irreducible k-points) to 38 s (2,322 irreducible k-points) on 4 vCPUs (AMD EPYC), summing to 72 s.", "BoltzTraP2, band interpolation and Boltzmann transport (10 atoms, 5 bands, 6,683 irreducible k-points): 3.0 min on 32 vCPUs (AMD EPYC).", "Together these used 2.5 vCPU-hours."]}}